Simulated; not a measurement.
{"formula": "Mg2SiO4", "space_group": "Imma", "property": "relaxed structure and formation energy", "method": {"name": "r²SCAN", "program": "dft", "known_error": "On oxides and halides in our tests, it missed measured formation enthalpies by 0.07 eV per atom and volumes by 1% on average. Its competing phases and elements may have used one too. Put on one zero, their energies agreed within 0.13 meV per atom in nine of ten, but about one magnetic run in fifty ended in another state."}, "notes": ["A learned potential took the relaxation's first steps, and DFT finished it. No distortion of lower symmetry was looked for, except any that an order of spins or orbitals brings, so the crystal may be unstable against one.", "The hull is built from a list of measured and predicted phases of these elements, in the same method. Most of those were relaxed by a learned potential and then loosely by DFT, which in a few left the potential's cell as it was.", "A label such as Mg1 counts that element's sites, in the structure's order.", "The measured crystal that matches it was made under high pressure, and may be only metastable at normal pressure.", "The formation energy is relative to hcp Mg, diamond Si and O₂ molecules.", "A real form can lie above another if it is made at high pressure or temperature. DFT can also misrank two forms, as r²SCAN puts rutile above anatase, and hcp Co above bcc.", "The gap in r²SCAN is typically 20 to 30% too narrow, by our tests."], "values": {"formation_energy_eV_per_atom": -3.041, "energy_above_hull_meV_per_atom": 38, "cohesive_energy_eV_per_atom": 5.82, "band_gap_eV": 5.59, "gap_is_direct": true, "least_direct_gap_eV": 5.59, "density_g_per_cm3": 3.47, "volume_Å3_per_atom": 9.6, "magnetic_order": "none", "dimensions_of_bonding": 3, "is_polar": false, "nearest_neighbours_Å": {"Si–O": 1.64, "Mg–O": 2.02}, "neighbours": {"Mg1, Mg2 and Mg3": "6 O at 2.02 to 2.12 Å [MgO₆ octahedron, angles 84 to 97°]", "Si": "4 O (3 at 1.64 and 1 at 1.70 Å) [SiO₄ tetrahedron, angles 105 to 113°]", "O1": "2 Si at 1.70 Å (122° apart) and 1 Mg at 2.09 Å", "O2": "5 Mg (4 at 2.02 and 1 at 2.03 Å)", "O3 and O4": "1 Si at 1.64 Å and 3 Mg at 2.05 to 2.12 Å"}, "shortest_distances_of_other_pairs_Å": {"Mg–Mg": 2.8, "Si–Si": 2.98, "Mg–Si": 3.28}, "lowest_mixture_of_other_formulas": [{"formula": "Mg14Si5O24", "space_group": "Pbam", "share_of_atoms": 0.682, "formation_energy_eV_per_atom": -3.043}, {"formula": "MgSiO3", "space_group": "P2_1/c", "share_of_atoms": 0.318, "formation_energy_eV_per_atom": -3.069, "structure_is_from": "the Materials Project"}], "energy_above_that_mixture_meV_per_atom": 11}, "measured": ["Measured at an unlisted temperature: a = 5.700 Å, b = 11.438 Å and c = 8.257 Å (Jacobsen et al., American Mineralogist, 2005; COD 9003570). That crystal was made under high pressure. The relaxed volume is 0.1% smaller. In the measured cell, the relaxed fractional coordinates put every atom within 0.01 Å of its measured place.", "The measured enthalpy of formation is −3.179 eV per atom, at 298 K, by drop-solution calorimetry, taken here to be of the form with space group Imma (Kojitani et al., 2025).", "The measured bulk modulus is 170.2 GPa, at room temperature, by resonant ultrasound spectroscopy, on a sintered polycrystal (Isaak et al., Physics of the Earth and Planetary Interiors, 2007).", "The measured isotropic shear modulus is 113.9 GPa, at room temperature, by resonant ultrasound spectroscopy, on a sintered polycrystal (Isaak et al., Physics of the Earth and Planetary Interiors, 2007).", "The measured longitudinal speed of sound is 9.65 km/s, from the elastic constants, on a single crystal (quoted by Mao et al., Earth and Planetary Science Letters, 2008).", "The measured transverse speed of sound is 5.75 km/s, from the elastic constants, on a single crystal (quoted by Mao et al., Earth and Planetary Science Letters, 2008).", "The measured standard entropy is 12.34 J/(K·mol of atoms), at 298 K, from heat capacities by thermal relaxation (Akaogi et al., Physics and Chemistry of Minerals, 2007).", "The measured linear thermal expansion is 6.87 × 10⁻⁶/K, at 293 K, by x-ray powder diffraction (Suzuki et al., Journal of Physics of the Earth, 1980).", "The measured elastic constants include C₁₁ = 370.5 GPa, C₁₂ = 65.6 ± 4.5 GPa, C₁₃ = 95.2 ± 5.2 GPa, C₃₃ = 272.4 GPa, C₄₄ = 111.2 GPa and C₆₆ = 103.1 GPa, at room temperature, by Brillouin spectroscopy, on a single crystal (quoted by Buchen, thesis, 2018). In this crystal's measurements the axes have been renamed where needed, so that they should be the calculated cell's. The papers may name them otherwise.", "A measured enthalpy of formation is usually for about 298 K, and from the elements in their standard states. It includes zero-point motion and the heat that the compound and its elements take up from 0 K, which a calculated formation energy leaves out.", "Measured on Mg2SiO4 (forsterite, Pnma): band gap 8.7 eV (300 K, normal-incidence specular reflectance).", "Measured on Mg2SiO4 (forsterite, Pnma): band gap 7.8 eV.", "Measured on Mg2SiO4 (forsterite, olivine, Pnma): band gap 8.8 eV (approximate).", "Measured: density 3.47 g/cm³ (wadsleyite).", "Measured: density 3.47 g/cm³ (β, 298 K).", "Measured: density 3.47 g/cm³ (wadsleyite, up to 3 wt% possible).", "Measured: formation enthalpy -3.1715 eV/atom (β, 298 K, assessed from calorimetry and phase equilibria).", "Measured: formation enthalpy -2142 kJ/mol (β, 298 K, assessed from calorimetry and phase equilibria).", "Measured: formation enthalpy -2139 kJ/mol, or -3.1676 eV/atom (wadsleyite, 298 K).", "Measured on Mg2SiO4 (forsterite, Pnma): optical gap 7.5 eV (single crystal, onset of absorption, possibly excitonic, band gap may be higher, optical transmission).", "Measured: volume 9.63 Å³/atom (diffraction).", "Measured: volume 9.61 Å³/atom (diffraction)."], "structure": {"cell": {"a": 5.7, "b": 11.439, "c": 8.248}, "sites": [["Mg", "4a", 0, 0, 0], ["Mg", "4e", 0, 0.25, 0.0289], ["Mg", "8g", 0.25, 0.6275, 0.25], ["Si", "8h", 0, 0.1198, 0.3831], ["O", "4e", 0, 0.25, 0.2828], ["O", "4e", 0, 0.25, 0.7826], ["O", "8h", 0, 0.0098, 0.2553], ["O", "16j", 0.239, 0.1227, 0.4926]], "relaxed_in": "r²SCAN", "before_relaxation": {"source": "a measured one from the Crystallography Open Database", "space_group": "Imma", "cell": {"a": 5.7, "b": 11.438, "c": 8.257}, "sites": [["Mg", "4a", 0, 0, 0], ["Mg", "4e", 0, 0.25, 0.0297], ["Mg", "8g", 0.25, 0.6275, 0.25], ["Si", "8h", 0, 0.1198, 0.3831], ["O", "4e", 0, 0.25, 0.2831], ["O", "4e", 0, 0.25, 0.7831], ["O", "8h", 0, 0.0102, 0.2554], ["O", "16j", 0.2387, 0.1226, 0.4925]]}}, "notes_on_the_results": {"notes": ["Through their 6 O, Mg1 and Mg2 each share edges with 6 Mg, and corners with 6 Si. Through its 6 O, Mg3 shares edges with 7 Mg, and corners with 2 Mg (Mg–O–Mg 165°) and 4 Si. Through its 4 O, Si shares corners with 10 Mg and 1 Si (Si–O–Si 122°).", "The crystal lies 38 meV per atom above another structure of this formula, a measured one (COD 9014297) in space group Pnma. That structure has a formation energy of −3.079 eV per atom and 10.3 Å³ per atom, and is listed with 28 atoms in its primitive cell. On its own mesh of k-points, that structure's gap is 5.7 eV in r²SCAN.", "The relaxed crystal is itself among the listed phases, one from the Materials Project, and the Materials Project or the COD lists a sample in its space group.", "No moments survive from a start with parallel spins.", "The band gap is direct, at Γ. The valence bands are as high at the zone-boundary point k = (0, 1, 0), to within 0.01 eV. Here k is in the reciprocal axes of the conventional cell."]}, "run_times": {"relaxation_and_ground_state": ["r²SCAN single point, 2 runs (28 atoms): 22 s (160 k-points) and 23 s (32 k-points, spin-polarised) on 4 vCPUs (Intel Xeon).", "r²SCAN relaxation (28 atoms, 32 k-points, 4 steps): 12 s on 16 vCPUs (Intel Xeon).", "r²SCAN single point with band energies, 2 runs (28 atoms, 32 k-points): 12 s (bands at 8 k-points) and 30 s (bands at 55 k-points) on 4 vCPUs (Intel Xeon).", "Together these used 9.0 vCPU-minutes."]}}